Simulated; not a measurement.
{"step": "SiF3I* → SiF3* + I*", "face": "CoSi₂(111)", "about": "Part of a network of reactions for the thermal atomic layer deposition of CoSi2 on itself. The slab was cut from the crystal at rev-vdW-DF2's lattice (a = 5.349 Å), and is 10.7 Å thick, with its lowest 50% of atoms held and Si outermost. In rev-vdW-DF2 it had the lowest surface energy of 18 endings of 9 low-index faces that aren't polar, each in its smallest cell, at chemical potentials midway between those of the film's equilibria with its two neighbouring solids. In rev-vdW-DF2's tests of this slab with Cl, CO and an adatom, a finer k-mesh than the energies' moved an energy of adsorption by up to 0.02 eV (1.6%), a wider cell (where the site was the same) by 0.01 eV (1.2%), and more held layers by 0.09 eV (7.5%), where the percentages are of those energies' mean size.", "method": "Plane-wave PAW DFT in our DFT code. rev-vdW-DF2 made the structures and vibrations, from starts that learned potentials proposed, and r²SCAN+rVV10, optB88-vdW and RPBE are single points on those structures. optB88-vdW is close kin to rev-vdW-DF2, so their agreement shows little, and RPBE has no dispersion, so it binds large fragments too weakly. A star marks what is adsorbed. Each fragment is alone in its cell on a clean face, where a film that grows is crowded and rough. Energies are electronic, with no zero-point energy unless they say so. The slab is Co36Si72, with its lowest 54 atoms held, in a cell of 1.12 nm² by 30 Å, with a dipole correction. Its k-mesh is 2×2 shifted for structures and 3×3 shifted for energies, which are extrapolated from a Gaussian smearing of 0.2 eV. Each energy had a search for lower electronic states. rev-vdW-DF2's also tested for a magnet, and the other methods have spin only where it found one. Wavenumbers are with the slab held still, so by the reduced mass the stretch of a bond to one of its atoms is too low, by up to about half where that atom is much the lighter. Reactants and products are each at their lowest found, and apart, from runs that aren't among those timed here. For a metal complex that any cycle doses, a whole silane, H2, O2, O3 and N2O, that is only among the forms in which it lands from the gas. Free molecules and solids were relaxed in rev-vdW-DF2 too, in cells and meshes of their own, and each method has one cutoff for them and the slab. Atoms count as bonded within 1.22 times the sum of their covalent radii plus 0.1 Å, and hollows of different stacking aren't told apart.", "search": "The learned potential PET-MAD began 18 scans and 40 guesses with the bonds half made, and refined the lowest, which it also tried at 24 other places. Another learned potential climbed from 32 copies of the lowest tops. DFT tried 3 of the lowest paths, and a lower one may exist. Moves between sites and conformers are taken to be faster than the step. One calculator jumped between all these structures, which is the likely cause of any warning on its trajectory's energy.", "known_errors": ["Against 15 barriers of small molecules on Ru, Rh, Ir and NiAl, derived from measurements (three are those of functionals that match molecular beams, one of them RPBE), the mean absolute error was 0.41 eV (46% of the mean size) in rev-vdW-DF2, 0.50 (55%) in r²SCAN+rVV10, 0.35 (39%) in optB88-vdW and 0.16 (18%) in RPBE. On average rev-vdW-DF2 put the 7 from the gas 0.56 eV (77%) too low, the 5 splittings on the surface 0.29 eV (31%) too low and the 3 recombinations 0.28 eV (22%) too high. In rev-vdW-DF2, 29 differences between them of over 0.2 eV (0.87 on average) were 58% off, and 86% had the right sign. So rev-vdW-DF2 missed our pass mark (0.2 eV and 25%, with differences under 50% off and 85% right in sign). RPBE met it. Trends between faces are barely tested. No measured case had a halogen, a precursor or a large ligand, or was on Mo or a silicide.", "A random 162 steps were searched again on PET-MAD alone, about three times as hard and from another seed. In rev-vdW-DF2 its top was over 0.1 eV lower (about 14% of a typical barrier) in 24, and that much higher in 11. Only 10 of the lower ones were converged saddles that lead to the products, and those were at most 0.5 eV lower.", "As a test of the program alone, VASP made r²SCAN+rVV10 single points on the same structures for 1099 steps of smaller fragments without spin. Its barriers differed from our DFT code's by a mean 0.004 eV (0.6% of their mean size), and by at most 0.03."], "outcome": "The top is a saddle that was converged on DFT's forces, with a negative curvature along its mode. DFT relaxations from its two sides gave the structures before and after it. Those could stop at 0.05 eV/Å, so either may be a shelf and no true minimum.", "top_above_the_reactants_eV": {"rev-vdW-DF2": 0.44, "r²SCAN+rVV10": 0.35, "optB88-vdW": 0.55, "RPBE": 0.74, "range": "0.39 eV, 75% of their mean size (0.20 eV without RPBE)"}, "top_above_the_free_molecule_eV": {"rev-vdW-DF2": 0.12, "r²SCAN+rVV10": -0.01, "optB88-vdW": 0.13, "RPBE": 0.89, "range": "0.90 eV, 313% of their mean size (0.14 eV without RPBE)", "signs": "too near zero to tell"}, "reaction_energy_eV": {"rev-vdW-DF2": -1.36, "r²SCAN+rVV10": -1.59, "optB88-vdW": -1.23, "RPBE": -0.96, "range": "0.63 eV, 49% of their mean size (0.36 eV without RPBE)", "signs": "agree"}, "rates": {"about": "By transition-state theory, at kT/h over the highest in free energy of the top and the two sides, with no tunnelling, diffusion or count of equivalent paths. Where two fragments meet, a constant is per site, and is to be multiplied by both coverages. The adsorbate's atoms vibrate harmonically on a rigid slab, with imaginary modes and those under 50 cm⁻¹ raised to that, which understates the entropy of what is loosely bound.", "°C": [200, 300, 400], "forward": {"rev-vdW-DF2_zero_point_change_to_the_top_eV": -0.02, "rev-vdW-DF2_prefactor_over_the_top_at_300_°C_per_s": "2.1e+12", "log10_rate_constant_per_s": {"rev-vdW-DF2": [7.8, 8.6, 9.2], "r²SCAN+rVV10": [8.8, 9.5, 9.9], "optB88-vdW": [6.7, 7.7, 8.4], "RPBE": [4.6, 6.0, 7.0], "range": [4.2, 3.5, 2.9], "range_without_RPBE": [2.1, 1.8, 1.5]}}, "backward": {"rev-vdW-DF2_zero_point_change_to_the_top_eV": 0.0, "rev-vdW-DF2_prefactor_over_the_top_at_300_°C_per_s": "4.0e+12", "log10_rate_constant_per_s": {"rev-vdW-DF2": [-6.6, -3.3, -0.9], "r²SCAN+rVV10": [-8.0, -4.4, -1.9], "optB88-vdW": [-6.3, -3.0, -0.7], "RPBE": [-5.4, -2.3, 0.0], "range": [2.6, 2.1, 1.9], "range_without_RPBE": [1.7, 1.4, 1.2]}}, "from_the_gas": {"about": "Of an ideal gas that is trapped at every collision, and then either leaves or takes this step, on 15 sites a nm².", "collisions_per_site_and_s_at_10_Pa": [5500.0, 5000.0, 4600.0], "log10_chance_per_collision": {"rev-vdW-DF2": [-5.5, -5.1, -4.8], "r²SCAN+rVV10": [-4.1, -4.0, -3.8], "optB88-vdW": [-5.6, -5.2, -4.9], "RPBE": [-13.8, -11.9, -10.6], "range": [9.7, 7.9, 6.8], "range_without_RPBE": [1.5, 1.2, 1.1]}}}, "in_rev-vdW-DF2": {"apart": {"SiF3I*": "no bond to the slab", "SiF3*": "Si to 1 Co and 3 Si", "I*": "I to 1 Co and 1 Si"}, "along_the_path": {"before": {"eV_against_the_top_on_the_structures_mesh": -0.45, "parting_Si2–I5_Å": 2.4, "bonded": "no bond to the slab"}, "top": {"eV_against_the_top_on_the_structures_mesh": 0.0, "parting_Si2–I5_Å": 2.58, "bonded": "I to 1 Co"}, "after": {"eV_against_the_top_on_the_structures_mesh": -1.24, "parting_Si2–I5_Å": 3.52, "bonded": "Si to 1 Si; I to 1 Co and 1 Si"}}, "at_the_top": {"bonds_to_the_slab_Å": {"I5–Co(s)": [2.65]}, "own_bonds_Å": {"F1–Si2": 1.59, "Si2–F3": 1.6, "Si2–F4": 1.59, "Si2–I5": 2.58}, "bader_charge_e": -0.01, "bader_charges_e": {"F1": -0.86, "Si2": 2.74, "F3": -0.84, "F4": -0.85, "I5": -0.2}, "work_function_eV": {"clean": 5.15, "with_it": 5.03}, "d_band_centre_of_the_bonded_atoms_when_clean_eV": -1.26, "largest_move_of_a_slab_atom_Å": 0.23, "wavenumbers_cm-1": "78i 24 34 40 53 81 118 133 169 254 315 401 773 891 936", "structure_Å": "F1 0.00 0.00 2.80; Si2 0.98 -1.23 3.02; F3 1.38 -1.18 4.56; F4 0.24 -2.62 2.86; I5 3.40 -0.86 2.20; Co(s) 3.39 -0.70 -0.45"}}, "notes": ["SiF3I* is taken as it lands from the gas, with no full bond from its Si to the slab. A form with one may be much lower, and may be the one in which it lands on another face.", "In RPBE the reactant lies above the free molecule at this structure, so that method's rates here mean little."], "run_times": ["a search for a fragment's poses with the learned potential PET-MAD (113 atoms): 933 s on 16 vCPUs (Intel Xeon).", "a search for a step's saddles with the learned potential PET-MAD (113 atoms): 1,579 s on 16 vCPUs (Intel Xeon).", "rev-vdW-DF2 search for a saddle and its ends in our DFT code, with the learned potential PET-MAD choosing the steps (113 atoms): 2,388 s on 16 vCPUs (Intel Xeon).", "rev-vdW-DF2 relaxation of a slab in our DFT code (108 atoms): 32 s on 16 vCPUs (AMD EPYC).", "rev-vdW-DF2 single point on a slab in our DFT code, with a search for lower electronic states, 3 runs (108 to 113 atoms): 27 to 1,121 s each on 16 vCPUs (AMD EPYC, Intel Xeon).", "r²SCAN+rVV10 single point on a slab in our DFT code, with a search for lower electronic states, 2 runs (108 to 113 atoms): 159 to 193 s each on 16 vCPUs (AMD EPYC).", "optB88-vdW single point on a slab in our DFT code, with a search for lower electronic states, 2 runs (108 to 113 atoms): 43 to 66 s each on 16 vCPUs (AMD EPYC).", "RPBE single point on a slab in our DFT code, with a search for lower electronic states, 2 runs (108 to 113 atoms): 38 to 58 s each on 16 vCPUs (AMD EPYC).", "searches for saddles and their ends with a learned potential, and not DFT (113 atoms): 14 s on one shared H100.", "rev-vdW-DF2 force constants of an adsorbate by finite differences in our DFT code (113 atoms): 612 s on 16 vCPUs (Intel Xeon)."]}